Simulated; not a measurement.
{"formula": "KNa(O2)2", "space_group": "P2/c", "property": "electric field gradients and quadrupole couplings", "method": {"name": "r²SCAN", "program": "dft", "known_error": "In our tests on 74 crystals, none a known magnet or with a U, 83 quadrupole couplings lay typically 10% from the measured ones, but small ones can be far off, and in four salts with nearly degenerate d orbitals Fe's Mössbauer splittings were mostly 1.6 to 3 times too large."}, "notes": ["The gradients are for atoms at rest. Vzz is the tensor's principal value of largest size. A coupling is the size of eQVzz/h, for the isotope's tabulated quadrupole moment Q (Stone, IAEA, INDC(NDS)-0833, 2021). A site's number counts its element's sites in the structure's order.", "The gradients are those of the magnetic state, whose order, uneven filling of the orbitals or slight distortion can give a site a gradient or an asymmetry that the structure's symmetry forbids. Where it makes a site's atoms differ, the largest is given. An NQR line leaves out the hyperfine field of that order, which would split it.", "The remaining notes are on the crystal's structure and ground state.", "Where the moments lie on non-metals, the gap in r²SCAN can be far narrower than a hybrid functional's.", "r²SCAN can choose the wrong magnetic order, or give one to a crystal that really has none."], "caution": "Some of these results are doubtful; see the notes after them.", "structure": {"cell": {"a": 7.001, "b": 3.937, "c": 7.51, "beta": 116.81}, "sites": [["K", "2e", 0, 0.1611, 0.25], ["Na", "2f", 0.5, 0.6515, 0.25], ["O", "4g", 0.2712, 0.1652, 0.0868], ["O", "4g", 0.2875, 0.3397, 0.942]], "relaxed_in": "r²SCAN", "starting_structure": "a calculated one from the Alexandria database"}, "values": {"sites": {"K": {"Vzz_1e21_V_per_m2": -1.5, "asymmetry": 0.04, "isotope": "39K", "quadrupole_coupling_size_MHz": 2.18, "highest_NQR_line_MHz": 1.09}, "Na": {"Vzz_1e21_V_per_m2": 0.56, "asymmetry": 0.24, "Vzz_axis": "along a", "isotope": "23Na", "quadrupole_coupling_size_MHz": 1.41, "highest_NQR_line_MHz": 0.714}, "O1": {"Vzz_1e21_V_per_m2": -25.0, "asymmetry": 0.86, "isotope": "17O", "quadrupole_coupling_size_MHz": 15.5, "highest_NQR_line_MHz": 4.19}, "O2": {"Vzz_1e21_V_per_m2": -25.0, "asymmetry": 0.85, "isotope": "17O", "quadrupole_coupling_size_MHz": 15.5, "highest_NQR_line_MHz": 4.19}}}, "ground_state": {"method": "r²SCAN", "program": "dft", "energy_above_hull_meV_per_atom": 20, "magnetic_order": "antiferromagnetic", "kind_of_order_is_decided_in_this_method": false}, "notes_on_the_results": {"notes": ["Where the asymmetry is near 1, Vzz's sign and axis say little.", "The remaining notes are on the crystal's structure and ground state.", "The crystal's relaxation began in space group C2/m with 6 atoms in the primitive cell, and didn't keep that symmetry.", "The magnetic order is undecided, since the orders that were compared may have ended in different structures or states."]}, "run_times": {"this_property": ["r²SCAN single point with electric field gradients (24 atoms, 320 k-points, spin-polarised): 8.9 min on 4 vCPUs (Intel Xeon)."]}}